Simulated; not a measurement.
{"formula": "MgZnSe2", "space_group": "Pmn2_1", "property": "point defect", "of": {"defect": "Se on Zn's site"}, "method": {"name": "HSE06 supercell at one k-point, with the atoms held where r²SCAN+rVV10 left them after a search in PBEsol, and corrected for its size", "program": "VASP 6.6.1, with our DFT code for the band gap and the permittivities, and pydefect 0.10.1 for the correction", "known_error": "This sort of defect wasn't checked systematically, but donors' levels deeper than 0.1 eV were 0.3 eV from measured ones on average, and anion vacancies' 0.5 eV."}, "notes": ["Charges from +4 to −2 were calculated, in a supercell of 48 atoms whose images lie 9.8 Å apart. There, at one mean-value k-point, away from Γ, VASP relaxed 29 defect structures with PBEsol, and then, with r²SCAN+rVV10, the best at each charge that the defect held. A relaxation stops, often at its first step in the second functional, once it is predicted to gain under 4 meV more in the first or 8 meV in the second, and that gain is counted. One that runs out of steps may have up to 50 meV left. The size correction (after Kumagai and Oba) uses a static permittivity of 7.6 to 8.2 by axis.", "Only the nearest neighbours are listed, so longer bonds may be left out.", "The remaining notes are on the crystal's structure and ground state.", "The gap in r²SCAN+rVV10 is typically 20 to 30% too narrow, by our tests."], "caution": "Some of these results are doubtful; see the notes after them.", "values": {"host_band_gap_eV": 3.01, "stable_charges": [2, 1, 0, -2], "further_charges_may_be_stable": true, "transition_levels": [{"charges": "+2/+1", "above_valence_band_eV": 0.29, "below_conduction_band_eV": 2.72}, {"charges": "+1/0", "above_valence_band_eV": 0.66, "below_conduction_band_eV": 2.35}, {"charges": "0/-2", "above_valence_band_eV": 2.01, "below_conduction_band_eV": 1.0}]}, "structure": {"cell": {"a": 4.079, "b": 7.131, "c": 6.657}, "sites": [["Mg", "2a", 0, 0.0864, 0], ["Zn", "2a", 0, 0.4209, 0.499], ["Se", "2a", 0, 0.0958, 0.6168], ["Se", "2a", 0, 0.4262, 0.129]], "relaxed_in": "r²SCAN+rVV10", "starting_structure": "a calculated one from the Alexandria database"}, "ground_state": {"method": "r²SCAN+rVV10", "program": "our DFT code", "energy_above_hull_meV_per_atom": 27, "magnetic_order": "none"}, "notes_on_the_results": {"notes": ["VASP then ran HSE06 on five of the defect's structures and on the perfect cell, with the atoms held. Those are the states that were stable in r²SCAN or might become so, and the hybrid hasn't tested any other charge. The valence-band top is the perfect cell's highest level, moved by r²SCAN's step from its k-point to the true top, and the gap of 3.0 eV is HSE06's by our DFT code.", "As the Fermi level rises through the gap, the defect's charge goes from +2 to +1, then 0, then −2. (+2/+1) lies 0.29 eV above the valence-band top and 2.72 eV below the conduction-band bottom. (+1/0) lies 0.66 eV above the valence-band top and 2.35 eV below the conduction-band bottom. (0/−2) lies 2.01 eV above the valence-band top and 1.00 eV below the conduction-band bottom. It takes more than one electron at once, but there the charge −1 lies 0.01 eV higher, so near that a negative U isn't shown.", "Counting from the valence-band top, the study from r²SCAN+rVV10's energies, in the same gap, has (+2/+1) at 0.27 eV; (+1/0) at 0.69 eV; (0/−1) at 1.89 eV; (−1/−2) at 1.98 eV.", "At a charge of +2, it has 4 Se at 2.52 to 2.62 Å, where Zn had 4 Se at 2.46 Å. At a charge of +1, with one unpaired electron and 88% of the atoms' spin on two Se, it has 4 Se at 2.54 to 2.96 Å, where Zn had 4 Se at 2.46 Å, and lies 0.5 Å off the site. At a charge of 0, it has 3 Se at 2.51 to 2.62 Å, where Zn had 4 Se at 2.46 Å (of which 1 Se is now 3.39 Å away), and lies 1.0 Å off the site. At a charge of −2, it has 1 Zn at 2.47 Å, 2 Se at 2.54 to 2.80 Å and 1 Mg at 2.65 Å, where Zn had 4 Se at 2.46 Å (of which 2 Se are now 3.60 to 3.63 Å away), and lies 1.8 Å off the site, and one Se atom has moved 1.4 Å away from the defect's site.", "That near the valence-band top, and at so high a charge, (+2/+1) may not lie in the gap at all, given the error of the correction for the cell's size.", "HSE06 often makes so wide a gap too narrow, by a few tenths of an eV or, in the widest, by over 2 eV, so levels may lie further from one edge or both than is given, and one just inside the true gap may be missed.", "Another form of this crystal is 3 meV per atom lower, so this one may be unstable to a distortion that this supercell can't hold."]}, "run_times": {"this_property": ["Our DFT code, r²SCAN single point, 2 runs (8 atoms): 9 s (54 k-points) and 15 s (192 k-points) on 4 vCPUs (AMD EPYC).", "Our DFT code, r²SCAN single point with band energies, 3 runs (8 atoms): from 8 s (54 k-points, bands at 4 k-points) to 15 s (108 k-points, bands at 4 k-points) on 4 vCPUs (AMD EPYC), summing to 37 s.", "Our DFT code, HSE06 single point (8 atoms, 54 k-points): 28 s on 16 vCPUs (AMD EPYC).", "Our DFT code, r²SCAN DFPT Γ-point phonons, permittivity and Born charges with their ground state (8 atoms, 90 k-points, further k-points of its own for the field's response): 63 s on 16 vCPUs (AMD EPYC).", "pydefect, finite-size charge corrections, 31 runs: 2 to 3 s each on 4 vCPUs (AMD EPYC), summing to 63 s.", "Its runs, timed or not, include those on the perfect crystal, and the semilocal search for the defect's structures."]}}